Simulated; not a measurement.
{"formula": "VS", "space_group": "P6_3/mmc", "property": "thermal expansion", "method": {"name": "the quasi-harmonic approximation to first order (Grüneisen's relation), by finite displacements in r²SCAN", "program": "The DFT code for the forces and stresses, with our own scripts for the phonons and their sums", "known_error": "In our test of r²SCAN on 31 insulators without moments, mostly simple and all bonded in three dimensions, the mean coefficient near 300 K was typically 9% from the measured one, and nine in ten were within 20%, while the seven whose axes were compared, all uniaxial, were typically 1 × 10⁻⁶/K off along an axis and 4 at worst, which a crystal that expands more may exceed."}, "notes": ["The phonons are frozen waves at 2 special wavevectors, in supercells of up to 64 atoms, with the crystal pulled and pushed by up to 0.8%.", "The modes and the stiffness are kept as at 0 K, so above 300 K a real crystal's coefficient usually rises further than these do.", "The full quasi-harmonic approximation, which lets the crystal soften as it swells and here, as a simplification, takes each frequency as a straight line in the strain, tends to overshoot in insulators.", "The listed modes are at the volume of 0 K, and their Grüneisen parameters are for pressure from all sides. A single mode's is less sure than a group's, above all at a low frequency.", "Left out are defects, melting and other changes of phase, and any anharmonicity beyond the modes' shift with strain.", "The spins are held in their order of 0 K at every temperature, so the change of volume as that order is lost, as in Invar, is left out too, as is their heat capacity.", "Heat's excitation of an ion's low-lying d or f levels isn't calculated, so where such levels are unequally filled the axes can be far off.", "A mean coefficient is over the directions, and at one temperature unless a range is named. The bulk moduli are Reuss's bound. Those at 0 and 300 K are the static lattice's at those temperatures' volumes, so they have only the softening that comes from swelling. The modes are grouped by frequency, and their Grüneisen parameters are weighted by heat capacity. Those, the thermal pressures and any compliances are at the volume of 0 K with zero-point motion, and the mean coefficient is the thermal pressure over three times the modulus there.", "Wavevectors q are in the reciprocal axes of the conventional cell.", "The remaining notes are on the crystal's structure and ground state.", "A non-collinear magnetic order, of which none was calculated, may be lower.", "r²SCAN can choose the wrong magnetic order, or give one to a crystal that really has none."], "caution": "The crystal's structure or ground state is in some doubt; see the notes after the results.", "values": {"mean_linear_expansion_at_300_K_1e-6_per_K": 10.1, "expansion_by_axis_at_300_K_1e-6_per_K": {"a": 10.0, "b": 10.0, "c": 10.3}, "thermal_pressure_by_axis_at_300_K_MPa_per_K": {"a": 2.7, "b": 2.7, "c": 3.3}, "compliances_at_0_K_per_TPa": {"S11 + S12": 6.83, "S13": -2.58, "S33": 7.33}, "mean_linear_expansion_by_temperature_1e-6_per_K": {"100 K": 4.2, "200 K": 8.6, "300 K": 10.1, "400 K": 10.7, "500 K": 11.0, "700 K": 11.3, "1000 K": 11.4, "1300 K": 11.5}, "mean_linear_expansion_from_300_to_1000_K_1e-6_per_K": 11.1, "fully_quasi_harmonic_expansion_at_300_K_1e-6_per_K": 10.5, "mean_gruneisen_parameter_at_300_K": 1.22, "mean_frequency_by_third_of_the_modes_cm-1": {"lowest": 148, "middle": 249, "highest": 327}, "gruneisen_parameter_by_third_of_the_modes": {"lowest": 0.8, "middle": 1.4, "highest": 1.5}, "part_of_mean_expansion_by_third_of_the_modes_1e-6_per_K": {"lowest": 2.3, "middle": 4.0, "highest": 3.8}, "thermal_pressure_at_300_K_MPa_per_K": 2.8, "zero_point_swelling_percent_of_volume": 0.65, "volume_at_300_K_Å3_per_atom": 15.86, "density_at_300_K_g_per_cm3": 4.35, "static_bulk_modulus_GPa": 96, "bulk_modulus_at_0_K_GPa": 94, "bulk_modulus_at_300_K_GPa": 92, "heat_capacity_at_constant_pressure_at_300_K_J_per_K_mol_atoms": 22.4, "specific_heat_at_300_K_J_per_g_K": 0.539, "calculated_wavevectors": [{"at": "q = (1/8, 1/16, 1/4)", "percent_of_zone": 50.0, "modes_as_cm-1_and_gruneisen_parameter": [[75, 0.2], [89, 1.1], [135, 0.5], [145, 1.1], [156, 1.2], [158, 0.9], [169, 1.0], [184, 1.49], [197, 0.98], [205, 1.3], [216, 1.38], [225, 1.44], [277, 1.65], [284, 1.7], [297, 1.48], [301, 1.61], [306, 1.42], [311, 1.44], [316, 1.6], [323, 1.47], [327, 1.36], [340, 1.59], [345, 1.39], [350, 1.29]]}, {"at": "q = (5/16, 1/16, 1/4)", "percent_of_zone": 50.0, "modes_as_cm-1_and_gruneisen_parameter": [[117, 0.0], [133, 0.4], [137, 0.0], [152, 0.8], [160, 0.6], [170, 0.78], [189, 1.13], [194, 1.25], [194, 1.14], [199, 1.27], [208, 1.33], [226, 1.23], [276, 1.65], [278, 1.72], [292, 1.72], [300, 1.52], [302, 1.71], [310, 1.7], [323, 1.37], [328, 1.5], [333, 1.54], [335, 1.54], [336, 1.47], [343, 1.42]]}]}, "measured": ["Measured: density 4.89 g/cm³ (hexagonal, theoretical density).", "Measured: volume 14.21 Å³/atom (diffraction)."], "structure": {"cell": {"a": 3.518, "c": 5.848}, "sites": [["V", "2a", 0, 0, 0], ["S", "2c", "1/3", "2/3", 0.25]], "relaxed_in": "r²SCAN", "starting_structure": "a calculated one from the Materials Project"}, "ground_state": {"method": "r²SCAN", "program": "dft", "energy_above_hull_meV_per_atom": 0, "magnetic_order": "antiferromagnetic"}, "notes_on_the_results": {"notes": ["As a check, a set that samples the zone more coarsely (4 special wavevectors, in supercells of up to 32 atoms) gives a mean coefficient of 10.2 × 10⁻⁶/K and a mean Grüneisen parameter of 1.24, both at 300 K. Along an axis the two sets' coefficients differ by up to 0.4 × 10⁻⁶/K. Both sets were chosen from the lattice alone, since none of the learned potentials could guide the choice.", "In the coarser set of wavevectors, the Grüneisen parameters of the groups of modes differ by up to 0.05, and their mean frequencies by up to 1%.", "No mode at these wavevectors has a negative Grüneisen parameter.", "In DFT the crystal has no imaginary mode at the wavevectors that were calculated for these numbers, at the volume that it has at rest. But in the learned potential PET-OMat, which relaxes the structure in place of DFT, the crystal doesn't keep its structure. None of the distortions that DFT tried, which a separate search in learned potentials chose and which were frozen in with nothing relaxed, lowers its energy by as much as 0.3 meV per atom. If it has a very soft mode after all, so few wavevectors miss what that adds.", "The modes are counted in a larger cell than the crystal's primitive one, so each listed wavevector also has those that are folded onto it.", "A separate calculation of its harmonic spectrum, by frozen waves, found no imaginary mode at its own wavevectors.", "The remaining notes are on the crystal's structure and ground state.", "In its magnetic order, a distortion strains the crystal by up to 1.0% and shifts atoms by up to 0.09 Å, which is averaged out in the structure that is given.", "Without a U, the gap in r²SCAN of a compound with moments on an open d shell can be several times too narrow."]}, "run_times": {"this_property": ["The learned potential PET-OMat, relaxation (8 atoms): 11 s on 4 vCPUs (AMD EPYC).", "The learned potential PET-OMat, search for soft phonons and shears in small supercells, with nothing relaxed (16-atom unit cell, 15 irreducible q-points): 37 s on 4 vCPUs (AMD EPYC).", "The learned potential PET-MAD, search for soft phonons and shears in small supercells, with nothing relaxed (16-atom unit cell, 15 irreducible q-points): 57 s on 4 vCPUs (AMD EPYC).", "r²SCAN single point, 159 runs (spin-polarised): from 10 s (16 atoms, 216 k-points) to 5.5 min (64 atoms, 32 k-points) on 16 vCPUs, summing to 4.8 h.", "r²SCAN single point, 17 runs (16 atoms, 96 k-points, spin-polarised): 12 to 22 s each on 4 vCPUs (AMD EPYC), summing to 5.1 min.", "r²SCAN single point (16 atoms, 96 k-points, spin-polarised): 18 s on 4 vCPUs (AMD EPYC).", "Together these used 77 vCPU-hours."]}}